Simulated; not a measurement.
{"material": "amorphous SiO₂/largely crystalline HfO₂ with an oxide layer of 50% La and 50% Tm", "family": "dipole layers between amorphous silica and largely crystalline hafnia", "design": {"dopant": "La", "codopant": "Tm", "share": 50}, "added_cations_1e14_per_cm2": {"La": 3.63, "Tm": 3.63}, "method": "Learned potentials made this structure. NEP89 quenched the two films, and PET-MAD relaxed them, and then, with every mass set to 25 u, melted the middle of the stack at 5000 K, held it at 3200 K for 4.5 ps, cooled it to 1400 K in 9 ps and then to 100 K, and relaxed it. r²SCAN in our DFT code at 500 eV (PAW, Γ point, dipole correction) then relaxed it for up to 12 steps, towards 0.12 eV/Å. Atoms tagged 0 stayed where the potentials put them, and those tagged 2 moved as one body. The undoped stacks' and crystalline oxides' values were calculated beforehand in our DFT code, with the same PAW files. A threshold shift is the vacuum step of a blank, which is the same stack with a layer of HfO₂, less this stack's. The learned potential is poor for open 4f shells, so it melted Lu in place of Tm, and only the DFT relaxation tells the two apart. There Tm is trivalent, with its 4f electrons held in the core, so their levels are left out of the gap.", "check_against_measurements": "This method missed its check: for six elements, differences between mean shifts were 0.32 V off, where 0.25 was allowed and predicting no change gives 0.44. That supports a large change's direction, and not its size. The other quantities are unchecked. No measured shift was compared for Tm.", "limits": "There is no silicon channel, gate metal or fixed charge, and the layer was put at the interface by hand. The potentials have no explicit long-range electrostatics. PET-MAD's energies favour large dipoles more than r²SCAN's do, so it probably exaggerates differences between layers. The slab's free faces can set its gap. The melt's height is fixed by an assumed volume for each oxide, which the added thickness mostly repeats.", "note": "This is one small glass. Its step scatters from glass to glass by 0.6 to 1.2 V, depending on the layer, so only the mean of many is a prediction. A state's shares are as our DFT code divides it among the atoms, and another division would give other shares.", "caution": "Some of these results are doubtful; see the notes after them.", "zero_of_the_shifts": "The blank only adds HfO₂ to HfO₂, which should shift nothing, yet its vacuum step lies 0.26 ± 0.05 V from that of the stack with no layer, for an unknown cause. So the zero of these shifts is unsure by about that much, and those from the blank were mostly more negative than the measured ones.", "threshold_shift_of_all_cells_V": {"mean": -0.441, "standard_error": 0.075, "cells": 128, "mean_from_the_stack_with_no_layer": -0.177}, "r2SCAN": {"vacuum_step_hafnia_less_silica_eV": -0.874, "slab_gap_eV": 3.978, "highest_filled_state_shares": {"O": 0.92, "Si": 0.0, "Hf": 0.07, "La": 0.0, "Tm": 0.0}, "lowest_empty_state_shares": {"O": 0.34, "Si": 0.0, "Hf": 0.36, "La": 0.29, "Tm": 0.01}, "threshold_shift_V": -0.54, "largest_force_left_eV_per_angstrom": 0.058, "dopants": {"La": {"effective_coordination_number": 5.35, "oxygen_bond_angstrom": 2.425, "share_of_its_oxygens_on_Si": 0.5, "share_of_its_oxygens_on_Hf": 0.5}, "Tm": {"effective_coordination_number": 4.79, "oxygen_bond_angstrom": 2.19, "share_of_its_oxygens_on_Si": 0.61, "share_of_its_oxygens_on_Hf": 0.61}}, "Si_O_Si_bridges": 38, "oxygens_on_one_Si": 20, "O_O_bonds": 0}, "structure_from_the_learned_potentials": {"cell_angstrom": [10.5, 10.5, 29.0], "elements": "O O O O O Si Si O Si Si Si O Si Si O O O Si O Si Si O O Si Si Si O O O O O Si O O O O O O O O Si O O O Si O O O O O O O O Si O O O Si Si O Si Si Si O Si O Si O O O O O Hf O O O Hf O Hf O O O O O O O Hf O O O Hf Hf O O O O Hf O O O O O O Hf Hf O Hf O Hf O O Hf O O Hf Hf O O Hf O Hf O Hf O Hf O Hf O O Hf O Hf O O Hf O O O O O O O Hf Hf La O La O O O Tm O O Tm O O O O Tm O La Tm O La", "tags": "10101100000011110010110100110001001100111010000101011100101101001011011021122222121211221221222121211111111222211122211221121112221212122121121111111111111111111111", "positions_angstrom": [[8.653, 9.995, 15.332], [6.463, 9.793, 5.084], [7.661, 4.982, 12.209], [7.145, 3.904, 5.465], [10.489, 4.451, 14.589], [9.368, 0.845, 8.842], [5.062, 9.721, 5.922], [4.737, 3.018, 6.008], [2.286, 0.317, 6.002], [1.471, 7.931, 7.271], [6.609, 5.971, 8.357], [3.157, 4.156, 7.738], [0.447, 3.187, 13.5], [8.613, 3.84, 11.492], [1.287, 8.183, 8.853], [0.052, 1.743, 14.068], [5.326, 6.929, 7.983], [5.747, 4.28, 6.2], [1.968, 3.466, 13.182], [3.699, 2.698, 7.198], [1.084, 9.466, 9.81], [1.026, 9.225, 13.817], [3.79, 0.089, 5.366], [4.979, 9.032, 15.144], [8.681, 3.822, 6.033], [6.807, 9.943, 8.351], [10.111, 10.129, 9.595], [4.46, 1.036, 10.76], [4.597, 8.189, 5.812], [6.177, 4.528, 7.751], [0.676, 4.201, 8.377], [3.328, 1.329, 9.651], [8.748, 3.639, 7.653], [8.982, 10.395, 5.145], [7.718, 2.537, 11.242], [6.806, 5.971, 9.923], [1.889, 9.407, 6.713], [8.011, 6.479, 7.637], [9.858, 2.198, 9.529], [7.692, 0.822, 8.793], [2.18, 4.152, 9.11], [4.516, 2.015, 8.417], [0.61, 6.737, 13.01], [9.978, 0.842, 7.361], [9.97, 1.032, 5.745], [5.452, 10.163, 7.461], [8.366, 7.775, 5.322], [2.349, 2.597, 9.718], [2.732, 6.909, 7.018], [7.211, 8.407, 17.735], [0.962, 0.732, 5.138], [9.34, 4.678, 17.863], [2.378, 10.487, 9.548], [0.53, 6.039, 14.487], [9.45, 2.54, 5.386], [2.49, 1.681, 6.875], [5.348, 4.128, 11.121], [7.912, 9.303, 5.663], [6.315, 5.424, 11.378], [6.381, 9.288, 9.738], [9.066, 6.73, 6.377], [5.055, 3.691, 15.988], [4.341, 6.862, 6.673], [4.889, 5.607, 5.768], [1.455, 8.154, 12.678], [9.337, 5.275, 5.695], [9.759, 3.695, 8.912], [5.43, 9.425, 13.672], [0.046, 7.358, 6.707], [2.513, 5.148, 10.284], [9.105, 4.556, 10.095], [7.828, 9.237, 7.297], [9.663, 9.432, 22.376], [9.309, 5.928, 20.234], [1.172, 7.244, 19.964], [0.276, 0.682, 22.096], [6.995, 7.681, 23.467], [5.843, 2.432, 23.906], [4.404, 2.43, 22.387], [3.035, 9.423, 23.849], [9.582, 9.275, 20.207], [0.591, 5.932, 23.912], [2.04, 6.149, 15.04], [5.844, 5.935, 23.906], [3.001, 7.73, 12.552], [9.205, 2.377, 20.086], [6.996, 4.182, 23.472], [3.034, 5.926, 23.86], [2.022, 9.757, 19.429], [0.277, 4.18, 22.1], [9.661, 2.432, 22.379], [3.117, 7.713, 19.708], [2.998, 0.68, 21.901], [5.524, 4.18, 22.09], [3.035, 2.422, 23.865], [0.168, 9.064, 16.525], [9.662, 5.932, 22.375], [1.856, 7.528, 17.774], [0.592, 2.429, 23.916], [4.559, 4.492, 14.708], [6.355, 4.407, 16.822], [3.926, 3.159, 17.138], [2.066, 2.304, 19.138], [8.771, 8.181, 16.294], [0.258, 6.012, 18.758], [4.362, 9.424, 20.26], [5.97, 6.519, 17.286], [5.525, 7.678, 22.081], [4.406, 5.928, 22.386], [3.001, 7.668, 21.9], [8.282, 2.436, 23.844], [5.694, 9.674, 18.525], [8.772, 2.576, 16.25], [3.891, 5.848, 20.067], [1.744, 7.677, 23.485], [1.742, 4.177, 23.492], [8.251, 4.182, 21.887], [5.457, 6.575, 12.078], [0.258, 0.016, 15.062], [8.251, 0.686, 21.887], [6.992, 0.682, 23.47], [7.53, 6.582, 15.997], [3.188, 0.874, 19.833], [8.283, 9.432, 23.837], [3.402, 4.055, 18.956], [4.387, 2.582, 20.194], [8.467, 0.509, 19.724], [2.999, 4.17, 21.908], [0.593, 9.43, 23.913], [4.408, 9.428, 22.378], [4.065, 5.672, 17.345], [1.744, 0.678, 23.488], [1.558, 1.026, 16.244], [0.279, 7.682, 22.091], [8.064, 7.703, 19.751], [5.844, 9.432, 23.899], [8.283, 5.936, 23.839], [9.496, 7.569, 18.191], [8.254, 7.68, 21.884], [7.072, 0.879, 18.314], [4.239, 0.54, 18.182], [5.522, 0.682, 22.085], [0.436, 9.125, 18.532], [3.142, 7.17, 16.328], [0.246, 2.53, 17.695], [9.911, 6.658, 15.455], [4.954, 8.802, 11.553], [3.389, 9.239, 15.567], [5.554, 2.158, 15.556], [1.048, 8.893, 11.297], [3.717, 0.997, 16.257], [9.888, 0.381, 18.287], [6.783, 6.238, 19.17], [6.022, 2.373, 10.154], [5.687, 10.022, 16.258], [4.543, 8.015, 18.106], [1.575, 4.617, 18.381], [7.032, 9.434, 20.063], [7.334, 1.084, 16.158], [5.103, 7.45, 15.562], [3.395, 5.139, 12.588], [8.54, 4.676, 15.902], [9.944, 3.554, 12.304], [7.704, 4.119, 19.59]]}, "structure_after_r2SCAN": {"cell_angstrom": [10.5, 10.5, 29.0], "elements": "O O O O O Si Si O Si Si Si O Si Si O O O Si O Si Si O O Si Si Si O O O O O Si O O O O O O O O Si O O O Si O O O O O O O O Si O O O Si Si O Si Si Si O Si O Si O O O O O Hf O O O Hf O Hf O O O O O O O Hf O O O Hf Hf O O O O Hf O O O O O O Hf Hf O Hf O Hf O O Hf O O Hf Hf O O Hf O Hf O Hf O Hf O Hf O O Hf O Hf O O Hf O O O O O O O Hf Hf La O La O O O Tm O O Tm O O O O Tm O La Tm O La", "tags": "10101100000011110010110100110001001100111010000101011100101101001011011021122222121211221221222121211111111222211122211221121112221212122121121111111111111111111111", "positions_angstrom": [[8.785, 10.317, 15.224], [6.463, 9.793, 5.084], [7.727, 5.134, 12.218], [7.145, 3.904, 5.465], [10.561, 4.72, 14.55], [9.366, 0.86, 8.841], [5.062, 9.721, 5.922], [4.737, 3.018, 6.008], [2.286, 0.317, 6.002], [1.471, 7.931, 7.271], [6.609, 5.971, 8.357], [3.157, 4.156, 7.738], [0.496, 3.435, 13.481], [8.664, 3.988, 11.492], [1.305, 8.209, 8.85], [-0.002, 2.018, 14.026], [5.326, 6.929, 7.983], [5.747, 4.28, 6.2], [2.042, 3.631, 13.224], [3.699, 2.698, 7.198], [1.114, 9.517, 9.773], [1.146, 9.49, 13.757], [3.79, 0.089, 5.366], [5.054, 9.401, 15.066], [8.681, 3.822, 6.033], [6.807, 9.943, 8.351], [10.13, 10.153, 9.578], [4.489, 1.098, 10.765], [4.597, 8.189, 5.812], [6.177, 4.528, 7.751], [0.676, 4.201, 8.377], [3.357, 1.369, 9.646], [8.748, 3.639, 7.653], [8.982, 10.395, 5.145], [7.765, 2.675, 11.296], [6.824, 5.981, 9.914], [1.889, 9.407, 6.713], [8.011, 6.479, 7.637], [9.843, 2.218, 9.533], [7.692, 0.827, 8.794], [2.185, 4.178, 9.108], [4.516, 2.015, 8.417], [0.644, 6.974, 13.017], [9.978, 0.842, 7.361], [9.97, 1.032, 5.745], [5.452, 10.163, 7.461], [8.366, 7.775, 5.322], [2.367, 2.627, 9.728], [2.732, 6.909, 7.018], [7.317, 8.799, 17.615], [0.962, 0.732, 5.138], [9.466, 5.089, 17.765], [2.418, 10.525, 9.506], [0.624, 6.295, 14.499], [9.45, 2.54, 5.386], [2.49, 1.681, 6.875], [5.394, 4.228, 11.205], [7.912, 9.303, 5.663], [6.36, 5.536, 11.405], [6.41, 9.274, 9.727], [9.066, 6.73, 6.377], [5.169, 4.08, 15.939], [4.341, 6.862, 6.673], [4.889, 5.607, 5.768], [1.525, 8.353, 12.676], [9.337, 5.275, 5.695], [9.757, 3.711, 8.907], [5.473, 9.784, 13.581], [0.046, 7.358, 6.707], [2.537, 5.198, 10.25], [9.094, 4.62, 10.041], [7.828, 9.237, 7.297], [9.799, 9.858, 22.262], [9.454, 6.353, 20.132], [1.268, 7.737, 19.825], [0.412, 1.108, 21.982], [7.131, 8.108, 23.353], [5.979, 2.858, 23.792], [4.54, 2.856, 22.272], [3.171, 9.85, 23.735], [9.71, 9.698, 20.105], [0.727, 6.359, 23.798], [2.145, 6.382, 15.009], [5.98, 6.362, 23.792], [3.062, 7.897, 12.569], [9.321, 2.79, 19.973], [7.131, 4.609, 23.358], [3.17, 6.353, 23.746], [2.191, 10.179, 19.264], [0.413, 4.606, 21.986], [9.796, 2.858, 22.265], [3.242, 8.143, 19.602], [3.134, 1.107, 21.787], [5.66, 4.606, 21.976], [3.171, 2.849, 23.751], [0.274, 9.426, 16.457], [9.798, 6.358, 22.261], [1.96, 7.892, 17.643], [0.728, 2.856, 23.802], [4.678, 4.862, 14.646], [6.458, 4.803, 16.783], [4.021, 3.548, 17.053], [2.192, 2.716, 19.061], [8.872, 8.53, 16.212], [0.378, 6.43, 18.637], [4.503, 9.844, 20.152], [6.084, 6.926, 17.198], [5.661, 8.104, 21.967], [4.542, 6.354, 22.272], [3.137, 8.094, 21.786], [8.418, 2.862, 23.73], [5.817, 10.08, 18.418], [8.86, 2.96, 16.221], [3.998, 6.277, 19.968], [1.879, 8.104, 23.371], [1.878, 4.603, 23.378], [8.387, 4.608, 21.773], [5.521, 6.722, 12.057], [0.391, 0.308, 14.988], [8.387, 1.112, 21.773], [7.128, 1.109, 23.356], [7.623, 6.961, 15.878], [3.334, 1.298, 19.716], [8.418, 9.859, 23.723], [3.522, 4.473, 18.873], [4.544, 3.011, 20.073], [8.6, 0.923, 19.596], [3.135, 4.596, 21.794], [0.728, 9.856, 23.799], [4.544, 9.855, 22.264], [4.188, 6.057, 17.27], [1.88, 1.104, 23.374], [1.673, 1.402, 16.119], [0.415, 8.109, 21.977], [8.186, 8.11, 19.66], [5.98, 9.858, 23.785], [8.419, 6.362, 23.725], [9.594, 7.979, 18.105], [8.389, 8.106, 21.77], [7.21, 1.258, 18.18], [4.384, 0.962, 18.069], [5.658, 1.108, 21.97], [0.571, 9.519, 18.458], [3.243, 7.512, 16.228], [0.391, 2.94, 17.567], [10.056, 6.94, 15.501], [4.99, 8.956, 11.545], [3.474, 9.598, 15.495], [5.693, 2.564, 15.495], [1.1, 9.001, 11.271], [3.84, 1.395, 16.134], [10.039, 0.797, 18.191], [6.906, 6.649, 19.086], [6.055, 2.485, 10.196], [5.782, 10.41, 16.14], [4.659, 8.417, 18.005], [1.692, 5.026, 18.322], [7.162, 9.843, 19.952], [7.472, 1.433, 16.015], [5.21, 7.824, 15.472], [3.443, 5.326, 12.583], [8.607, 5.033, 15.82], [10.056, 3.814, 12.233], [7.827, 4.522, 19.466]]}, "notes_on_the_results": {"known_limit": "Where our DFT code holds a lanthanide's 4f shell in the core, it uses pslibrary's PAW files with an added f projector. That projector was set by agreement with VASP, so a repeat in VASP isn't wholly independent. "}, "run_times": ["melt and quench of 2 cells with the learned potential PET-MAD, 64 runs (164 atoms): 2,121 to 5,505 s each on 4 vCPUs (AMD EPYC, Intel Xeon).", "r²SCAN relaxation in our DFT code, 128 runs (164 atoms): 119 to 1,366 s each on 16 vCPUs (AMD EPYC, Intel Xeon).", "HSE06 single point in our DFT code, 4 runs (164 atoms): 464 to 1,400 s each on 16 vCPUs (AMD EPYC, Intel Xeon)."]}